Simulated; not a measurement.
{"formula": "Cs3ZnSn4", "space_group": "Pmmn", "property": "orbital make-up of the electronic states", "method": {"name": "r²SCAN, with Löwdin's projections of the states", "program": "our DFT code", "known_error": "In our tests on 61 crystals, our DFT code and VASP agreed within 0.05 eV on a centre and 1 point on a share nine times in ten, but another choice of orbitals often changes a share by 10 to 60% of itself, and typically moves a centre by 0.1 eV, or by 0.3 for an early metal's d and 0.7 for a metal's p."}, "notes": ["Our DFT code projects the states on free atoms' orbitals, made orthogonal by Löwdin's method, and our own script averages over energy, so counts and shares are approximate.", "A shell's centre is the mean energy of the middle 80% of its filled states, over all its element's atoms, and its marks are the means around their 10% and 90% points. Its count includes its share of the bonds, so a formally empty shell has one too.", "In our tests against measurement (in arXiv:1505.05245 and arXiv:2007.11150), r²SCAN put the d states of Zn and Cd 1.6 to 3.2 eV too high.", "Energies are from the Fermi level, and states are counted down to −17 eV. A shell may have gaps between its marks, so its centre is a mean and needn't be a level. Weight in a distant band can pull a mark far out, and the centre too.", "Densities of states are of both spins, and are converged to about 5%, except beside narrow peaks and in dips. Those at the Fermi level are averaged over about 0.1 eV, so beside a steep edge they take in its tail.", "The empty d shell of Cs isn't projected on, though those of Ca, Sr and Ba are. So the other atoms' figures take in part of that weight, and can read up to about a fifth higher than they would beside one of those three.", "The rest of the states lies in shells that aren't named, such as most elements' outer s, or in no orbital, as between the atoms. Most metals' empty p shells aren't projected on, so their neighbours' counts and shares take in part of that weight.", "These states are calculated without spin–orbit coupling, which would split Cs 5p and Sn 5p."], "structure": {"origin_choice": 2, "cell": {"a": 7.618, "b": 14.176, "c": 6.384}, "sites": [["Cs", "2a", 0.25, 0.25, 0.0537], ["Cs", "4e", 0.25, 0.0144, 0.6615], ["Zn", "2b", 0.25, 0.75, 0.8124], ["Sn", "4e", 0.25, 0.6365, 0.1569], ["Sn", "4f", 0.5469, 0.25, 0.5402]], "relaxed_in": "r²SCAN", "starting_structure": "a calculated one from the Alexandria database"}, "values": {"filled_shells": {"Cs 5p": {"electrons_per_atom": 6.0, "centre_eV": -10.53, "lower_mark_eV": -10.8, "upper_mark_eV": -10.2}, "Zn 3d": {"electrons_per_atom": 10.0, "centre_eV": -7.9, "lower_mark_eV": -8.0, "upper_mark_eV": -7.5}, "Sn 5s": {"electrons_per_atom": 1.7, "centre_eV": -7.15, "lower_mark_eV": -10.4, "upper_mark_eV": -3.7}, "Sn 5p": {"electrons_per_atom": 3.0, "centre_eV": -2.49, "lower_mark_eV": -7.2, "upper_mark_eV": -1.2}}, "states_at_the_fermi_level_per_eV_per_atom": 0.33, "mean_states_per_eV_per_atom_in_ranges_from_the_fermi_level": {"−1.5 to 0 eV": 0.16, "−0.3 to 0 eV": 0.33, "0 to 0.3 eV": 0.36, "0 to 1.5 eV": 0.55}, "shares_at_the_fermi_level_percent": {"Sn 5p": 73, "Sn 5s": 1, "the rest": 26}, "states_at_the_fermi_level_per_eV_per_atom_of_its_element": {"Zn 3d": 0.005, "Sn 5s": 0.009, "Sn 5p": 0.48}}, "ground_state": {"method": "r²SCAN", "program": "our DFT code", "energy_above_hull_meV_per_atom": 24, "magnetic_order": "none"}, "notes_on_the_results": {"notes": ["Within 1.5 eV of the Fermi level the density of states, per eV and atom and averaged over about 0.1 eV, is highest (1.09) at the lower end of that range. Unaveraged, it is under 0.002, as in a gap or a very light band, from about −1.24 to −0.54 eV."]}, "run_times": {"this_property": ["Our DFT code, r²SCAN single point with density of states (16 atoms, 90 k-points, 495-point k-mesh for the density of states): 46 s on 16 vCPUs (AMD EPYC)."]}}